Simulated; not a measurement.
{"formula": "Rb2CoTiS4", "space_group": "Fddd", "property": "magnetic ground state among collinear orders", "method": {"name": "r²SCAN+rVV10", "program": "dft", "known_error": "On insulators without a U in our tests, it told rightly whether a magnet has a net moment or is an antiferromagnet in 124 of 135, missed measured ordered moments by 0.4 μB on average, and gave an order to 9 of 22 that really have none. Its competing phases and elements may have used any of our builds. Put on one zero, their energies agreed within 0.13 meV per atom in nine of ten, but about one magnetic run in fifty ended in another state."}, "notes": ["The moments are spins alone, and a site's is that within a sphere whose radius is about 0.4 of its atom's shortest bond.", "Without a U, the gap in r²SCAN+rVV10 of a compound with moments on an open d shell can be several times too narrow."], "caution": "Some of these results are doubtful; see the notes after them.", "structure": {"origin_choice": 2, "cell": {"a": 5.598, "b": 13.178, "c": 23.651}, "sites": [["Rb", "16g", 0.125, 0.125, 0.448], ["Co", "8a", 0.125, 0.125, 0.125], ["Ti", "8b", 0.125, 0.125, 0.625], ["S", "32h", 0.1275, 0.2782, 0.3223]], "relaxed_in": "r²SCAN+rVV10", "starting_structure": "a calculated one from the Alexandria database"}, "values": {"magnetic_order": "antiferromagnetic", "kind_of_order_is_decided_in_this_method": true, "net_moment_μB_per_formula_unit": 0.0, "site_moments_μB": {"Co": [2.32, -2.32], "Ti": [0.05, -0.05], "S": [0.09, -0.09]}, "list_of_orders": [{"order": "the ground state's order (spins opposed in none of the Co–Co pairs at 5.60 Å, half at 6.91 Å and all at 7.16 Å)", "energy_meV_per_magnetic_atom": -0.8}, {"order": "spins opposed in none of the Co–Co pairs at 5.60 Å, all at 6.91 Å and none at 7.16 Å", "energy_meV_per_magnetic_atom": -0.1}, {"order": "spins opposed in none of the Co–Co pairs at 5.60 Å, half at 6.91 Å and none at 7.16 Å", "energy_meV_per_magnetic_atom": 0.0}, {"order": "parallel spins", "energy_meV_per_magnetic_atom": 0}, {"order": "spins opposed in all of the Co–Co pairs at 5.60 Å, 1/4 at 6.91 Å and half at 7.16 Å", "energy_meV_per_magnetic_atom": 0.0}]}, "ground_state": {"method": "r²SCAN+rVV10", "program": "dft", "energy_above_hull_meV_per_atom": 0}, "notes_on_the_results": {"notes": ["By their coarse meshes of k-points, the list's energies can be several meV off.", "Spins are parallel out to 5.60 Å, and opposed in half of the Co–Co pairs at 6.91 Å and in all at 7.16 Å. The spins form alternating (101) layers, 2.7 Å apart.", "This is the lowest state found from seven collinear starts. The list's distances and energies, per Co, are from rougher runs with fewer k-points, on the structure relaxed from parallel spins. With the full k-points, and relaxed only where that promised a gain, this state lies 0.8 meV per Co below parallel spins. Relaxing this order promised next to no gain, so its structure is the one to which the parallel start relaxed. The list leaves out further states, from +0.3 up."]}}